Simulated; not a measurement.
{"formula": "Sr4O(SeO3)Se2", "space_group": "Pm", "property": "band gap", "method": {"name": "HSE06, without phonons or spin–orbit coupling, but for the values that name the coupling", "program": "dft", "known_error": "In our tests on 150 semiconductors to which it gave 1 to 4 eV, HSE06 missed the measured gap by 0.3 eV on average, and was up to about 1 eV too narrow in ionic ones."}, "notes": ["Coordinates of k are in the reciprocal axes of the conventional cell."], "structure": {"cell": {"a": 4.202, "b": 9.215, "c": 6.625, "beta": 108.35}, "sites": [["Sr", "1a", 0, 0, 0], ["Sr", "1b", 0.0506, 0.5, 0.0975], ["Sr", "2c", 0.7482, 0.2758, 0.4988], ["O", "1a", 0.8819, 0, 0.5886], ["O", "1b", 0.6701, 0.5, 0.332], ["O", "2c", 0.1809, 0.1422, 0.3557], ["Se", "1a", 0.2561, 0, 0.5379], ["Se", "2c", 0.4516, 0.2586, 0.8931]], "relaxed_in": "r²SCAN", "starting_structure": "a calculated one from the Alexandria database"}, "values": {"band_gap_eV": 3.35, "gap_type": "indirect", "valence_top_at": "zone-boundary point k = (0, 0, 0.5)", "conduction_bottom_at": "Γ", "least_direct_gap_eV": 3.39, "least_direct_gap_at": "Γ", "band_gap_with_spin_orbit_eV": 3.32}, "ground_state": {"method": "r²SCAN", "program": "dft", "energy_above_hull_meV_per_atom": 116, "band_gap_eV": 2.87, "magnetic_order": "none"}, "notes_on_the_results": {"notes": ["The gap with spin–orbit coupling is HSE06's, less the 0.03 eV that the coupling takes from the gap in r²SCAN on this structure."]}, "run_times": {"this_property": ["HSE06 single point with band energies (11 atoms, 40 k-points, bands at 5 k-points): 26 s on 16 vCPUs (AMD EPYC).", "r²SCAN+SOC single point with band energies (11 atoms, 40 k-points, with a search for the band edges over many further k-points): 53 s on 16 vCPUs (AMD EPYC).", "Together these used 21 vCPU-minutes.", "Of these, the runs added for a study of the band edges with spin–orbit coupling (methods run: r²SCAN+SOC) used 14 vCPU-minutes.", "A calculation may also rest on runs that weren't added for it."]}}